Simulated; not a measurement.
{"molecule": "PdCpF", "what": "The cross section and rate for the ionisation of (cyclopentadienyl)fluoropalladium by electrons, with its polarisability, in the gas", "formula": "C5H5FPd", "ligands": {"Cp": "cyclopentadienyl"}, "about": "Each species is calculated as one molecule in vacuum, in its lowest form found. Molecules are chosen to fill series, and some have never been made.", "series": ["The ions of MCpF, in the gas", "The ions of PdFX, in the gas", "The ions of PdCpX, in the gas", "The ions of PdCp₂₋ₙFₙ, in the gas"], "method": {"structure": "The lowest form found of the neutral, a triplet, from starts that the learned potential OrbMol-v2 proposed. It was relaxed in ωB97X-D3(BJ), in PySCF.", "cross_section": "The binary-encounter-Bethe (BEB) model of Kim and Rudd (Phys. Rev. A 50, 3954), a formula with no fitted constant, on the binding and kinetic energies of Hartree–Fock orbitals from PySCF 2.15.1. Those are in def2-TZVP. The level with the largest share (81%) of the orbital that ωB97X-D3(BJ)'s ion lacks is moved to ωB97M-V's vertical ionisation energy, as is any that lies above that, and the others keep Hartree–Fock's energies, which are often too deep. The rates depend strongly on those levels, so they're rougher than the peak. It's the total over all the ions that a collision gives, but leaves out excitation followed by autoionisation. Orbitals of like energies are listed together. Atoms beyond Ne have that basis uncontracted, and SBKJC core potentials, after Huo and Kim (Chem. Phys. Lett. 319, 576). Ionisation from those cores is left out.", "on_G₀W₀'s_levels": "The same sum, on ωB97X-D3(BJ)'s orbitals in that basis, with their binding energies from PySCF's G₀W₀ (density-fitted, by analytic continuation), and with no level moved. Each estimates a band of the photoelectron spectrum, without spin–orbit coupling, though beyond about 20 eV a real band often breaks up into satellites. Levels that DFT puts deeper than 40 eV only keep DFT's energies, and are marked so. A level's make-up is Löwdin's, in the free atoms' orbitals. Each spin has levels of its own, which only roughly stand for the ion's multiplets.", "dipole_and_polarisability": "ωB97M-V without its VV10 term, in PySCF, with all electrons in x2c-TZVPPall and diffuse functions. The polarisability is the electronic part alone, from the dipole in small static fields."}, "checks_against_measurements": ["On 1 measured peak cross section of a transition metal's compound, BEB on Hartree–Fock's levels is off by 0.30 Å² (2.0%), but that is too few to judge. BEB on G₀W₀'s levels is off by 9.7%.", "The rates, and the cross sections away from the peak, aren't checked.", "On 23 measured first photoelectron bands of transition metals' compounds (mostly closed shells), G₀W₀ is off by a mean of 0.25 eV (2.6%) and at most 0.7 eV, which passes the limit of 5% that was set beforehand. Their deeper levels aren't checked.", "On 16 measured polarisabilities (of hydrides, halides, three metallocenes and OsO4), ωB97M-V is off by a mean of 0.31 Å³ (3.6%), which passes the limit of 6% that was set beforehand, as do its trends. It had no case like this one, so this counts as unchecked."], "doubts": ["Some of these results are doubtful; see the notes after them."], "vertical_ionisation_energy_eV": {"ωB97M-V": 8.28, "PBE0-D3(BJ)": 8.19, "r²SCAN-D4": 8.02, "B2GP-PLYP-D3(BJ)": 8.41, "CCSD(T)": 8.18}, "Hartree–Fock_orbitals_[binding_eV,kinetic_eV,electrons]": [[8.9, 38.9, 2, "moved to the ionisation energy"], [10.2, 38.1, 2], [12.7, 82.8, 2], [13.4, 81.3, 2], [13.8, 83.9, 2], [14.2, 75.8, 2], [14.7, 41.6, 1], [15.0, 61.3, 2], [15.2, 38.9, 2], [15.3, 42.6, 1], [15.6, 53.9, 3], [15.8, 47.7, 1], [15.9, 35.3, 2], [16.6, 65.9, 1], [17.0, 64.4, 1], [17.8, 73.3, 2], [20.3, 28.6, 2], [21.1, 36.3, 4], [27.1, 41.6, 4], [32.9, 38.3, 2], [38.7, 105.2, 2], [69.4, 70.8, 3], [73.0, 70.9, 2], [74.5, 71.2, 1], [109.3, 44.9, 1], [112.6, 44.9, 1], [306.5, 435.9, 10], [711.7, 1013.4, 2]], "BEB_cross_section_Å²": {"10 eV": 0.318, "12 eV": 0.885, "15 eV": 1.88, "20 eV": 4.69, "30 eV": 9.41, "50 eV": 13.8, "70 eV": 15.2, "100 eV": 15.3, "200 eV": 12.8, "500 eV": 7.88, "1000 eV": 4.87}, "its_peak": {"eV": 86, "Å²": 15.4}, "BEB_rate_coefficient_for_Maxwellian_electrons_m³_per_s": {"kT = 2 eV": {"value": 4.6e-16, "with_the_methods'_highest_and_lowest_ionisation_energies": [4.4e-16, 5.3e-16]}, "kT = 3 eV": {"value": 3.1e-15, "with_the_methods'_highest_and_lowest_ionisation_energies": [3e-15, 3.3e-15]}, "kT = 5 eV": {"value": 1.8e-14, "with_the_methods'_highest_and_lowest_ionisation_energies": [1.8e-14, 1.9e-14]}, "kT = 10 eV": {"value": 9.6e-14, "with_the_methods'_highest_and_lowest_ionisation_energies": [9.5e-14, 9.8e-14]}}, "on_G₀W₀'s_levels": {"G₀W₀_levels_[binding_eV,kinetic_eV,electrons,make-up]": [[8.3, 57.6, 2, "67% C 2p, 24% Pd 4d"], [9.6, 70.7, 1, "42% Pd 4d, 31% F 2p"], [10.0, 81.0, 1, "46% Pd 4d, 42% F 2p"], [10.2, 61.5, 1, "40% C 2p, 39% F 2p"], [10.2, 67.6, 1, "42% F 2p, 31% C 2p"], [10.5, 76.3, 2, "88% Pd 4d"], [11.0, 78.3, 2, "51% F 2p, 33% Pd 4d"], [11.5, 78.3, 2, "71% Pd 4d"], [11.8, 70.1, 2, "52% F 2p, 34% Pd 4d"], [12.7, 69.3, 1, "52% F 2p, 22% Pd 4d"], [12.7, 72.5, 1, "47% Pd 4d, 36% F 2p"], [13.0, 66.2, 1, "49% Pd 4d, 27% C 2p"], [13.5, 66.5, 1, "31% F 2p, 31% Pd 4d"], [14.2, 37.8, 4, "77% C 2p"], [14.6, 36.4, 3, "69% C 2p"], [14.9, 36.9, 1, "73% C 2p"], [14.9, 41.7, 2, "57% C 2p, 20% H 1s"], [18.6, 27.6, 2, "54% C 2p, 29% H 1s"], [19.0, 37.1, 4, "48% C 2p, 25% C 2s"], [23.6, 42.5, 4, "55% C 2s, 29% C 2p"], [28.1, 39.2, 2, "62% C 2s, 25% C 2p"], [32.4, 106.6, 2, "95% F 2s"], [61.4, 71.0, 5, "100% Pd 4p", "DFT's"], [63.0, 71.0, 1, "99% Pd 4p", "DFT's"], [97.0, 45.5, 2, "98% Pd 4s", "DFT's"], [280.8, 435.4, 10, "99% C 1s", "DFT's"], [670.6, 1012.9, 2, "100% F 1s", "DFT's"]], "BEB_cross_section_Å²": {"10 eV": 0.249, "12 eV": 1.02, "15 eV": 2.82, "20 eV": 6.56, "30 eV": 12.2, "50 eV": 17.1, "70 eV": 18.5, "100 eV": 18.4, "200 eV": 15.3, "500 eV": 9.31, "1000 eV": 5.73}, "its_peak": {"eV": 82, "Å²": 18.6}, "BEB_rate_coefficient_for_Maxwellian_electrons_m³_per_s": {"kT = 2 eV": 5.6e-16, "kT = 3 eV": 4.1e-15, "kT = 5 eV": 2.5e-14, "kT = 10 eV": 1.3e-13}, "agreement": "Its first level, at 8.30 eV, is within 1% of ωB97M-V's vertical ionisation energy without its spin–orbit shift. Its peak is 21% above that on Hartree–Fock's levels, and its rate at kT = 3 eV is 31% above theirs."}, "in_ωB97M-V": {"dipole_moment_D": 5.36, "mean_polarisability_Å³": 12.6}, "atoms_in_ωB97X-D3(BJ)_Å": "Pd 0.000 0.000 0.000; C -1.894 -1.251 0.009; C -1.215 -1.442 -1.223; C -1.216 -0.203 -1.920; C -1.901 0.753 -1.119; C -2.320 0.107 0.072; H -2.056 -2.001 0.768; H -0.781 -2.367 -1.573; H -0.768 -0.017 -2.884; H -2.045 1.796 -1.359; H -2.842 0.569 0.896; F 1.365 1.018 0.941", "notes_on_the_results": {"doubts": ["The singlet of PdCpF lies too close to its triplet to be sure of its spin.", "In the reference determinant of CCSD(T), PdCpF⁺ at the neutral's structure is a mixture of spins (⟨S²⟩ is 0.92, against 0.75 for a pure doublet), which makes CCSD(T) and B2GP-PLYP-D3(BJ) less sure."]}, "run_times": ["ωB97X-D3(BJ) relaxations of a neutral species, with its vibrations, and its single points in four functionals and with spin–orbit coupling, and its ions at that structure, its Hartree–Fock orbitals and its dipole in small fields, in PySCF (12 atoms): 1,852 s on 8 vCPUs (Intel Xeon).", "ωB97X-D3(BJ) single points of a neutral and its cation, with the neutral's Hartree–Fock orbitals and G0W0 levels, in PySCF (12 atoms): 141 s on 8 vCPUs (AMD EPYC)."]}